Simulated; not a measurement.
{"formula": "BaBi2F12", "space_group": "P1", "property": "electric field gradients and quadrupole couplings", "method": {"name": "r²SCAN+rVV10", "program": "dft", "known_error": "In our tests on 74 crystals, 83 quadrupole couplings of various elements lay typically 10% from the measured ones, and within 25% four times in five, though small ones can be far off."}, "notes": ["The gradients are for atoms at rest. Vzz is the tensor's principal value of largest size. A coupling is the size of eQVzz/h, for the isotope's tabulated quadrupole moment Q (Stone, IAEA, INDC(NDS)-0833, 2021, and for Bi arXiv:2503.19488). A site's number counts its element's sites in the structure's order. The gradients are calculated with harder PAW data than usual, which can change the gradients at elements other than Bi by about a tenth.", "Spin–orbit coupling is left out, which can move the gradients at and beside Bi. In our tests it moved some heavy elements' by next to nothing, and Bi's in Bi₂Se₃ by over half.", "The remaining notes are on the crystal's structure and ground state.", "The gap of a halide in r²SCAN+rVV10 is typically 25 to 35% too narrow, by our tests."], "caution": "Some of these results are doubtful; see the notes after them.", "structure": {"cell": {"a": 5.146, "b": 5.701, "c": 9.095, "alpha": 96.28, "beta": 106.34, "gamma": 111.84}, "sites": [["Ba", "1a", 0, 0, 0], ["Bi", "1a", 0.1067, 0.4626, 0.6428], ["Bi", "1a", 0.4052, 0.6824, 0.2594], ["F", "1a", 0.0565, 0.5324, 0.0448], ["F", "1a", -0.0374, 0.7095, 0.7344], ["F", "1a", 0.1571, 0.3484, 0.299], ["F", "1a", 0.1838, 0.8957, 0.2893], ["F", "1a", 0.3108, 0.242, 0.6054], ["F", "1a", 0.3335, 0.7332, 0.5474], ["F", "1a", 0.4583, 0.6444, 0.8506], ["F", "1a", 0.5497, 0.4571, 0.1471], ["F", "1a", 0.5759, -0.0472, 0.1396], ["F", "1a", 0.7801, 0.8366, 0.4402], ["F", "1a", 0.7436, 0.3163, 0.4512], ["F", "1a", 0.9037, 0.206, 0.7565]], "relaxed_in": "r²SCAN+rVV10", "starting_structure": "a guess, made by putting other elements into another crystal's structure, and relaxing or resizing it with learned potentials"}, "values": {"sites": {"Ba": {"Vzz_1e21_V_per_m2": 7.94, "asymmetry": 0.84, "isotope": "137Ba", "quadrupole_coupling_size_MHz": 45.3, "highest_NQR_line_MHz": 25.2}, "Bi1": {"Vzz_1e21_V_per_m2": -9.78, "asymmetry": 0.17, "Vzz_axis": "at 25° to its shortest bond (to F)", "isotope": "209Bi", "quadrupole_coupling_size_MHz": 99.8, "highest_NQR_line_MHz": 16.6}, "Bi2": {"Vzz_1e21_V_per_m2": 18.9, "asymmetry": 0.36, "Vzz_axis": "at 75° to its shortest bond (to F)", "isotope": "209Bi", "quadrupole_coupling_size_MHz": 193, "highest_NQR_line_MHz": 31.8}, "F1": {"Vzz_1e21_V_per_m2": 13.4, "asymmetry": 0.36}, "F2": {"Vzz_1e21_V_per_m2": 17.0, "asymmetry": 0.03}, "F3": {"Vzz_1e21_V_per_m2": 18.3, "asymmetry": 0.14}, "F4": {"Vzz_1e21_V_per_m2": 18.9, "asymmetry": 0.07}, "F5": {"Vzz_1e21_V_per_m2": 20.8, "asymmetry": 0.01}, "F6": {"Vzz_1e21_V_per_m2": 18.0, "asymmetry": 0.15}, "F7": {"Vzz_1e21_V_per_m2": 15.0, "asymmetry": 0.11}, "F8": {"Vzz_1e21_V_per_m2": 16.2, "asymmetry": 0.17}, "F9": {"Vzz_1e21_V_per_m2": 14.5, "asymmetry": 0.29}, "F10": {"Vzz_1e21_V_per_m2": 23.1, "asymmetry": 0.06}, "F11": {"Vzz_1e21_V_per_m2": 20.5, "asymmetry": 0.07}, "F12": {"Vzz_1e21_V_per_m2": 16.4, "asymmetry": 0.1}}}, "ground_state": {"method": "r²SCAN+rVV10", "program": "dft", "energy_above_hull_meV_per_atom": 38, "magnetic_order": "none"}, "notes_on_the_results": {"notes": ["By Löwdin's projections, Bi1's p orbital along the axis of Vzz holds 0.45 electrons, and the two across it 0.45 each on average; Bi2's p orbital along the axis of Vzz holds 0.46 electrons, and the two across it 0.46 each on average. These counts move charge from anions to cations, so they compare only between sites with like neighbours, and to about 0.03 electron. In our tests an imbalance of under 0.2 electron followed the gradient poorly.", "Where the asymmetry is near 1, Vzz's sign and axis say little.", "The remaining notes are on the crystal's structure and ground state.", "The crystal's relaxation moved far from the starting structure.", "The crystal lies 38 meV per atom above another structure of this formula, one built by analogy with a form of AgBi₂F₁₂, in space group P-1."]}, "run_times": {"this_property": ["r²SCAN+rVV10 single point with electric field gradients (15 atoms, 168 k-points, 800 eV cutoff): 82 s on 16 vCPUs (Intel Xeon).", "r²SCAN+rVV10 single point (15 atoms, 168 k-points): 26 s on 16 vCPUs (AMD EPYC).", "Together these used 29 vCPU-minutes."]}}